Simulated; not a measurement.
{"formula": "Cs4UNp3Se8", "space_group": "R-3m", "property": "plasma frequency and Fermi velocity", "method": {"name": "r²SCAN+rVV10", "program": "The DFT code and BoltzTraP2 26.3.1", "known_error": "In our tests on 28 metals, its plasma frequencies missed the measured ones by 13% in the median and were mostly too high, most of all in the magnets Fe and FeSn, at 1.7 and 2.6 times the measured."}, "notes": ["BoltzTraP2 interpolated the bands from 2496 irreducible k-points. The sums over the Fermi surface are at 300 K, without spin–orbit coupling. The plasma frequency is Drude's, unscreened. All electrons are taken to have one mean free path λ, which isn't calculated. Correlations that make electrons heavier are left out.", "In reality an actinide's 5f bands are much changed by spin–orbit coupling and by correlation, which are left out, so these figures are only a rough guide wherever those bands reach the Fermi level.", "These are the figures of the magnetic order that is given, and can change much with that order.", "The remaining notes are on the crystal's structure and ground state.", "A partly filled 5f shell has several states in r²SCAN, and a calculation can end in one that is up to 0.1 eV per atom above the lowest, with another gap and another ranking of the magnetic orders.", "The ground state's moments on uranium and neptunium are the spins alone, without the orbital moments that spin–orbit coupling brings. The real moments on uranium and neptunium, and their order, may be quite different, or they may vanish.", "r²SCAN puts the filled 5f levels of uranium and neptunium too high and the empty ones too low, which can close a gap, and then makes its magnetic order unreliable.", "r²SCAN+rVV10 can give a metal moments that are too large, or that the real one lacks, and can choose the wrong order."], "caution": "Some of these results are doubtful; see the notes after them.", "values": {"plasma_frequency_eV": 0.27, "rms_fermi_velocity_1e5_m_per_s": 1.78, "resistivity_times_mean_free_path_1e-16_ohm_m2": null, "lowest_plasma_frequency_eV": 0.17, "highest_plasma_frequency_eV": 0.31, "resistivity_times_mean_free_path_along_best_axis_1e-16_ohm_m2": 964, "resistivity_times_mean_free_path_along_worst_axis_1e-16_ohm_m2": null, "spin_polarisation_of_current_percent": 100}, "structure": {"cell": {"a": 8.663, "c": 25.023}, "sites": [["Cs", "3a", 0, 0, 0], ["Cs", "9e", 0.5, 0, 0], ["U", "3b", 0, 0, 0.5], ["Np", "9d", 0.5, 0, 0.5], ["Se", "6c", 0, 0, 0.2303], ["Se", "18h", 0.1661, 0.8339, 0.5636]], "relaxed_in": "r²SCAN+rVV10", "starting_structure": "a calculated one from the Alexandria database"}, "ground_state": {"method": "r²SCAN+rVV10", "program": "dft", "energy_above_hull_meV_per_atom": 0, "magnetic_order": "ferromagnetic"}, "notes_on_the_results": {"notes": ["The plasma frequency is 0.31 eV in the ab plane and 0.17 along c, with a root mean square of 0.27.", "The resistivity times λ is 964 × 10⁻¹⁶ Ω m² in the ab plane and 3500 along c, with a harmonic mean of 1300. A product of over 999 isn't given as a value, since it is only rough, and the k-mesh's noise can make it far too low.", "The mean plasma frequency is 0.27 eV for the majority spin and 0.00 eV for the minority spin, which add in squares. In these sums the two spins have 0.03 and 0.00 states per eV and atom. With one relaxation time, the current's spin polarisation is 100%, in favour of the majority spin.", "A plasma frequency under 0.2 eV may be mostly the k-mesh's noise.", "In this method it has few carriers, whose number rests on a slight overlap of the bands, so these figures are only rough.", "The remaining notes are on the crystal's structure and ground state.", "The ground state's bands, in r²SCAN+rVV10, touch or overlap only slightly, and that functional can close a real gap.", "Spin–orbit coupling takes the ground state's density of states at the Fermi level from 0.04 to 0.20 per eV per atom."]}, "run_times": {"this_property": ["r²SCAN+rVV10 single point with band energies, 17 runs (16 atoms, 8×8×8 k-mesh, spin-polarised): from 3.7 min (bands at 146 k-points) to 16 min (bands at 320 k-points) on 16 vCPUs, summing to 2.6 h.", "BoltzTraP2, band interpolation and Boltzmann transport, 6 runs (16 atoms, 8 bands): from 2 s (146 irreducible k-points) to 33 s (2,496 irreducible k-points) on 4 vCPUs, summing to 48 s.", "Together these used 41 vCPU-hours."]}}